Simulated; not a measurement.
{"formula": "Ba4Ag3Te", "space_group": "Pm", "property": "orbital make-up of the electronic states", "method": {"name": "r²SCAN, with Löwdin's projections of the states", "program": "our DFT code", "known_error": "In our tests on 61 crystals, our DFT code and VASP agreed within 0.05 eV on a centre and 1 point on a share nine times in ten, but another choice of orbitals often changes a share by 10 to 60% of itself, and typically moves a centre by 0.1 eV, or by 0.3 for an early metal's d and 0.7 for a metal's p."}, "notes": ["Our DFT code projects the states on free atoms' orbitals, made orthogonal by Löwdin's method, and our own script averages over energy, so counts and shares are approximate.", "A shell's centre is the mean energy of the middle 80% of its filled states, over all its element's atoms, and its marks are the means around their 10% and 90% points. Its count includes its share of the bonds, so a formally empty shell has one too.", "Energies are from the Fermi level, and states are counted down to −12 eV, or −17 for Ba 5p, Te 5s and Te 5p. A shell may have gaps between its marks, so its centre is a mean and needn't be a level. Weight in a distant band can pull a mark far out, and the centre too.", "Densities of states are of both spins, and are converged to about 5%, except beside narrow peaks and in dips. Those at the Fermi level are averaged over about 0.1 eV, so beside a steep edge they take in its tail.", "The rest of the states lies in shells that aren't named, such as most elements' outer s, or in no orbital, as between the atoms. Most metals' empty p shells aren't projected on, so their neighbours' counts and shares take in part of that weight.", "The empty d shell of Ba is projected on for the shares, and not for the counts.", "The d shell of Ba is wide enough to take in part of the neighbours' states, so its weight at the Fermi level can be too high.", "These states are calculated without spin–orbit coupling, which would split Ba 5p and Te 5p."], "caution": "The crystal's structure or ground state is in some doubt; see the notes after the results.", "values": {"filled_shells": {"Ba 5p": {"electrons_per_atom": 6.0, "centre_eV": -14.59, "lower_mark_eV": -14.8, "upper_mark_eV": -14.4}, "Ag 4d": {"electrons_per_atom": 9.9, "centre_eV": -4.95, "lower_mark_eV": -5.3, "upper_mark_eV": -4.5}, "Te 5s": {"electrons_per_atom": 1.9, "centre_eV": -11.62, "lower_mark_eV": -12.5, "upper_mark_eV": -10.9}, "Te 5p": {"electrons_per_atom": 5.4, "centre_eV": -3.35, "lower_mark_eV": -4.3, "upper_mark_eV": -2.3}}, "states_at_the_fermi_level_per_eV_per_atom": 0.66, "mean_states_per_eV_per_atom_in_ranges_from_the_fermi_level": {"−1.5 to 0 eV": 0.29, "−0.3 to 0 eV": 0.61, "0 to 0.3 eV": 0.73, "0 to 1.5 eV": 1.06}, "shares_at_the_fermi_level_percent": {"Ba 5d": 63, "Te 5p": 3, "Ag 4d": 1, "Te 5s": 1, "the rest": 32}, "states_at_the_fermi_level_per_eV_per_atom_of_its_element": {"Ba 5d": 0.84, "Ag 4d": 0.024, "Te 5s": 0.028, "Te 5p": 0.15}}, "structure": {"cell": {"a": 6.693, "b": 5.083, "c": 8.846, "beta": 90.91}, "sites": [["Ba", "1a", 0, 0, 0], ["Ba", "1a", 0.2129, 0, 0.5162], ["Ba", "1b", 0.4908, 0.5, 0.8798], ["Ba", "1b", 0.6938, 0.5, 0.377], ["Ag", "1a", 0.5281, 0, 0.145], ["Ag", "1a", 0.7307, 0, 0.6613], ["Ag", "1b", 0.9571, 0.5, 0.7222], ["Te", "1b", 0.1821, 0.5, 0.2377]], "relaxed_in": "r²SCAN", "starting_structure": "a calculated one from the Open Quantum Materials Database"}, "ground_state": {"method": "r²SCAN", "program": "our DFT code", "energy_above_hull_meV_per_atom": 104, "magnetic_order": "ferromagnetic", "kind_of_order_is_decided_in_this_method": false}, "notes_on_the_results": {"notes": ["Within 1.5 eV of the Fermi level the density of states, per eV and atom and averaged over about 0.1 eV, is highest (1.50) at +0.90 eV. It stays above half of that from +0.18 to +1.38 eV. Unaveraged, it is under 0.002, as in a gap or a very light band, from about −1.27 to −0.92 eV.", "The remaining notes are on the crystal's structure and ground state.", "The magnetic order is undecided, since no order with opposed spins was tried. DFT often gives a metal weak moments that the real one lacks, so this one's may not be real."]}, "run_times": {"this_property": ["Our DFT code, r²SCAN single point with density of states, 2 runs (8 atoms, 168 k-points, 1,040-point k-mesh for the density of states, spin-polarised): 2.0 to 2.4 min each on 16 vCPUs (AMD EPYC).", "Of these, the runs added for the analysis of the shells (methods run: r²SCAN) used 38 vCPU-minutes.", "Of these, the runs added for the analysis of the Fermi level (methods run: r²SCAN) used 32 vCPU-minutes.", "A calculation may also rest on runs that weren't added for it."]}}